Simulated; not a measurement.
{"formula": "C10H8Br2Cl2CuN2", "space_group": "P2_1/c", "property": "magnetic ground state among collinear orders", "method": {"name": "r²SCAN+rVV10", "program": "dft", "known_error": "On insulators without a U in our tests, it told rightly whether a magnet has a net moment or is an antiferromagnet in 124 of 135, missed measured ordered moments by 0.4 μB on average, and gave an order to 9 of 22 that really have none. Its competing phases and elements may have used any of our builds. Put on one zero, their energies agreed within 0.13 meV per atom in nine of ten, but about one magnetic run in fifty ended in another state."}, "notes": ["The moments are spins alone, and a site's is that within a sphere whose radius is about 0.4 of its atom's shortest bond.", "r²SCAN binds monovalent Cu in halides too weakly against divalent Cu and the metal, by 0.3 to 0.5 eV for each Cu atom in our tests against measurement. So it makes the real CuCl, CuBr and CuI unstable, and halides with less Cu too stable.", "Without a U, the gap in r²SCAN+rVV10 of a compound with moments on an open d shell can be several times too narrow."], "caution": "Some of these results are doubtful; see the notes after them.", "values": {"magnetic_order": "antiferromagnetic", "kind_of_order_is_decided_in_this_method": true, "net_moment_μB_per_formula_unit": 0.0, "site_moments_μB": {"N": [0.05, -0.05], "Cu": [0.56, -0.56], "Br": [0.09, -0.09]}, "list_of_orders": [{"order": "spins opposed in all of the Cu–Cu pairs at 3.86 Å and half at 9.15 Å", "energy_meV_per_magnetic_atom": -5.7}, {"order": "the ground state's order (spins opposed in all of the Cu–Cu pairs at 3.86 Å and all at 9.15 Å)", "energy_meV_per_magnetic_atom": -5.7}, {"order": "spins opposed in all of the Cu–Cu pairs at 3.86 Å and none at 9.15 Å", "energy_meV_per_magnetic_atom": -5.7}, {"order": "parallel spins", "energy_meV_per_magnetic_atom": 0}]}, "structure": {"cell": {"a": 3.865, "b": 13.802, "c": 12.022, "beta": 91.86}, "sites": [["N", "4e", 0.0105, 0.1407, 0.0418], ["H", "4e", 0.0167, 0.0885, 0.6247], ["H", "4e", 0.1881, 0.6119, 0.3047], ["H", "4e", 0.2143, 0.182, 0.8923], ["H", "4e", 0.2051, 0.7144, 0.7476], ["Cu", "2a", 0, 0, 0], ["C", "4e", 0.0156, 0.1643, 0.6015], ["C", "4e", 0.1, 0.6687, 0.3587], ["C", "4e", 0.1051, 0.7348, 0.8273], ["C", "4e", 0.1246, 0.2077, 0.9713], ["C", "4e", 0.1336, 0.1949, 0.4995], ["Br", "4e", 0.3861, 0.5357, 0.6598], ["Cl", "4e", 0.2887, 0.1128, 0.4045]], "relaxed_in": "r²SCAN+rVV10", "starting_structure": "a measured one from the Crystallography Open Database"}, "ground_state": {"method": "r²SCAN+rVV10", "program": "dft", "energy_above_hull_meV_per_atom": 289}, "notes_on_the_results": {"notes": ["By their coarse meshes of k-points, the list's energies can be several meV off.", "Spins are opposed in all of the Cu–Cu pairs at 3.86 Å. The spins form alternating (120) layers, 3.4 Å apart.", "This is the lowest state found from seven collinear starts. The list's distances and energies, per Cu, are from rougher runs with fewer k-points, on the structure relaxed from parallel spins. With the full k-points, and relaxed only where that promised a gain, this state lies 5.7 meV per Cu below parallel spins. Relaxing this order promised next to no gain, so its structure is the one to which the parallel start relaxed. The list leaves out further states, from +0.1 up."]}}